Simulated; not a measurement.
{"formula": "Bi2Te2Se", "space_group": "R-3m", "property": "point defect", "of": {"defect": "Bi vacancy"}, "method": {"name": "HSE06 supercell at one k-point, with the atoms held where r²SCAN+rVV10 left them after a search in PBEsol, and corrected for its size", "program": "VASP 6.6.1, with our DFT code for the band gap and the permittivities, and pydefect 0.10.1 for the correction", "known_error": "This sort of defect wasn't checked systematically, but donors' levels deeper than 0.1 eV were 0.3 eV from measured ones on average, and anion vacancies' 0.5 eV."}, "notes": ["Charges from +3 to −3 were calculated, in a supercell of 50 atoms whose images lie 11.4 Å apart. There, at one mean-value k-point, away from Γ, VASP relaxed 31 defect structures with PBEsol, and then, with r²SCAN+rVV10, the best at each charge that the defect held. A relaxation stops, often at its first step in the second functional, once it is predicted to gain under 4 meV more in the first or 8 meV in the second, and that gain is counted. One that runs out of steps may have up to 50 meV left. The size correction (after Kumagai and Oba) uses a static permittivity of 18 to 83 by axis.", "The remaining notes are on the crystal's structure and ground state.", "The ground state's two gaps alone don't show whether spin–orbit coupling has inverted the bands.", "Without spin–orbit coupling, the gap in r²SCAN+rVV10 of a compound of Pb, Bi or Po can be far wider than the real one, as it is in PbTe and Bi₂Te₃.", "With spin–orbit coupling a gap in r²SCAN+rVV10 is usually too narrow, unless the bands are inverted, so it needn't be nearer the real one than the gap without."], "caution": "Some of these results are doubtful; see the notes after them.", "structure": {"cell": {"a": 4.303, "c": 30.935}, "sites": [["Bi", "6c", 0, 0, 0.3931], ["Te", "6c", 0, 0, 0.2168], ["Se", "3a", 0, 0, 0]], "relaxed_in": "r²SCAN+rVV10", "starting_structure": "a calculated one from the Materials Project"}, "values": {"host_band_gap_eV": 0.71, "stable_charges": [3, 1, -3], "transition_levels": [{"charges": "+3/+1", "above_valence_band_eV": 0.06, "below_conduction_band_eV": 0.65}, {"charges": "+1/-3", "above_valence_band_eV": 0.42, "below_conduction_band_eV": 0.28}]}, "ground_state": {"method": "r²SCAN+rVV10", "program": "our DFT code", "energy_above_hull_meV_per_atom": 0, "magnetic_order": "none"}, "notes_on_the_results": {"notes": ["VASP then ran HSE06 on five of the defect's structures and on the perfect cell, with the atoms held. Those are the states that were stable in r²SCAN or might become so, and the hybrid hasn't tested any other charge. The valence-band top is the perfect cell's highest level, moved by r²SCAN's step from its k-point to the true top, and the gap of 0.7 eV is HSE06's by our DFT code. These values leave out spin–orbit coupling, which narrows the ground state's gap by 0.31 eV.", "A hybrid can put a charge's structures and spins in another order than r²SCAN+rVV10 does, and tends to favour bonds between anions. So any other one that r²SCAN+rVV10 had relaxed was to be repeated too, if by r²SCAN+rVV10's differences of energy it would come within 0.2 eV of being stable in HSE06, or within 0.8 eV where it has more such bonds than r²SCAN+rVV10's choice. That added one run, at a charge of −1, but that changes none of the stable states.", "As the Fermi level rises through the gap, the defect's charge goes from +3 to +1, then −3. (+3/+1) lies 0.06 eV above the valence-band top and 0.65 eV below the conduction-band bottom. It takes more than one electron at once (negative U), and there the charge +2 lies 0.12 eV higher. (+1/−3) lies 0.42 eV above the valence-band top and 0.28 eV below the conduction-band bottom. It takes more than one electron at once (negative U), and there the charge 0 lies 0.28 eV higher by a hydrogen-like estimate, −1 lies 0.52 eV higher and −2 lies 0.41 eV higher by a hydrogen-like estimate.", "Counting from the valence-band top, the study from r²SCAN+rVV10's energies, in the same gap, has (+1/−3) at 0.34 eV.", "At a charge of −3, its 3 nearest Te (at first 3.04 Å away) move about 0.1 Å inwards, and its 3 nearest Se (at first 3.10 Å away) move about 0.1 Å outwards. At a charge of +1, one Te atom nearby moves 2.7 Å, into the empty site, and then has 2 Te at 2.88 Å and 2 Se at 3.13 Å. At a charge of +3, one Te atom nearby moves 3.4 Å, into the empty site, and then has 1 Se at 2.62 Å and 2 Te at 2.86 to 2.89 Å.", "At a charge of −1 or above, the vacancy's holes can bond the anions around it in many ways. So further starting structures brought those anions together, or moved one towards the empty site. The most promising new structures, if any, were also relaxed in r²SCAN+rVV10, and count where it finds them clearly lower. A still lower one isn't ruled out. That near the valence-band top, and at so high a charge, (+3/+1) may not lie in the gap at all, given the error of the correction for the cell's size. That near the conduction-band bottom, and at so high a charge, (+1/−3) may not lie in the gap at all, given the error of the correction for the cell's size.", "At a charge of +1 and +3 it has in effect become Te on Bi's site beside a vacancy of Te. No barrier to that change was calculated, so a plain vacancy may persist, with other levels. Only the nearest neighbours are listed, so longer bonds may be left out."]}, "run_times": {"this_property": ["Our DFT code, r²SCAN single point, 2 runs (5 atoms): 3 s (64 k-points) and 4 s (338 k-points) on 4 vCPUs (AMD EPYC).", "Our DFT code, r²SCAN single point with band energies, 3 runs (5 atoms): from 6 s (147 k-points, bands at 3 k-points) to 7 s (147 k-points, bands at 88 k-points) on 4 vCPUs (AMD EPYC), summing to 19 s.", "Our DFT code, HSE06 single point with band energies (5 atoms, 100 k-points, bands at 4 k-points): 6.5 min on 16 vCPUs (AMD EPYC).", "Our DFT code, r²SCAN DFPT Γ-point phonons, permittivity and Born charges with their ground state (5 atoms, 338 k-points, further k-points of its own for the field's response): 79 s on 16 vCPUs (AMD EPYC).", "pydefect, finite-size charge corrections, 43 runs: 2 to 4 s each on 4 vCPUs, summing to 1.8 min.", "Its runs, timed or not, include those on the perfect crystal, and the semilocal search for the defect's structures."]}}